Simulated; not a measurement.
{"formula": "Sr3GaN3", "space_group": "P6_3/m", "property": "point defect", "of": {"defect": "Sr on Ga's site"}, "method": {"name": "HSE06 supercell at one k-point, with the atoms held where r²SCAN left them after a search in PBEsol, and corrected for its size", "program": "VASP 6.6.1, with our DFT code for the band gap and the permittivities, and pydefect 0.10.1 for the correction"}, "notes": ["Charges from +1 to −1 were calculated, in a supercell of 84 atoms whose images lie 10.8 Å apart. There, at one mean-value k-point, away from Γ, VASP relaxed twelve defect structures with PBEsol, and then, with r²SCAN, the best at each charge that the defect held. A relaxation stops, often at its first step in the second functional, once it is predicted to gain under 4 meV more in the first or 8 meV in the second, and that gain is counted. One that runs out of steps may have up to 50 meV left. The size correction (after Kumagai and Oba) uses a static permittivity of 13.7 to 14.3 by axis.", "Each charge's spin was chosen at a k-point that splits degenerate levels, and in PBEsol unless another came close there, so a higher one may be the true one. Only the nearest neighbours are listed, so longer bonds may be left out."], "structure": {"cell": {"a": 7.57, "c": 5.408}, "sites": [["Sr", "6h", 0.358, 0.0719, 0.25], ["Ga", "2c", "1/3", "2/3", 0.25], ["N", "6h", 0.0956, 0.693, 0.25]], "relaxed_in": "r²SCAN", "starting_structure": "a measured one from the Crystallography Open Database"}, "values": {"host_band_gap_eV": 1.42, "stable_charges": [1, 0, -1], "transition_levels": [{"charges": "+1/0", "above_valence_band_eV": 0.65, "below_conduction_band_eV": 0.78}, {"charges": "0/-1", "above_valence_band_eV": 0.97, "below_conduction_band_eV": 0.45}]}, "ground_state": {"method": "r²SCAN", "program": "our DFT code", "energy_above_hull_meV_per_atom": 0, "magnetic_order": "none"}, "notes_on_the_results": {"notes": ["VASP then ran HSE06 on four of the defect's structures and on the perfect cell, with the atoms held. Those are the states that were stable in r²SCAN or might become so, and the hybrid hasn't tested any other charge. The valence-band top is the perfect cell's highest level, moved by r²SCAN's step from its k-point to the true top, and the gap of 1.4 eV is HSE06's by our DFT code.", "As the Fermi level rises through the gap, the defect's charge goes from +1 to 0, then −1. (+1/0) lies 0.65 eV above the valence-band top and 0.78 eV below the conduction-band bottom. (0/−1) lies 0.97 eV above the valence-band top and 0.45 eV below the conduction-band bottom.", "Counting from the valence-band top, the study from r²SCAN's energies, in the same gap, has (+1/0) at 0.71 eV; (0/−1) at 1.08 eV.", "At a charge of −1, it has 3 N at 2.38 Å, where Ga had 3 N at 1.91 Å, and lies 0.7 Å off the site. At a charge of 0, with one unpaired electron and 64% of the atoms' spin on one N, it has 3 N at 2.32 to 2.34 Å, where Ga had 3 N at 1.91 Å, and lies 0.6 Å off the site. At a charge of +1, with two unpaired electrons and 80% of the atoms' spin on three N, it has 3 N at 2.30 Å, where Ga had 3 N at 1.91 Å, and lies 0.5 Å off the site.", "The remaining notes are on the crystal's structure and ground state.", "At its size, the gap in r²SCAN is typically 20 to 40% too narrow, by our tests, and can be under half the real one."], "on_the_method": {"known_error": "This sort of defect wasn't checked systematically, but donors' levels deeper than 0.1 eV were 0.3 eV from measured ones on average, and anion vacancies' 0.5 eV."}}, "run_times": {"this_property": ["Our DFT code, r²SCAN single point (14 atoms, 45 k-points): 5 s on 4 vCPUs (Intel Xeon 6975P-C).", "Our DFT code, HSE06 single point with band energies (14 atoms, 80 k-points, bands at 1 k-point): 49 s on 16 vCPUs (AMD EPYC).", "Our DFT code, r²SCAN single point with band energies (14 atoms, 96 k-points, bands at 4 k-points): 10 s on 4 vCPUs (AMD EPYC).", "Our DFT code, r²SCAN DFPT Γ-point phonons, permittivity and Born charges with their ground state (14 atoms, 96 k-points, further k-points of its own for the field's response): 2.0 min on 4 vCPUs (AMD EPYC 9R45).", "pydefect, finite-size charge corrections, 20 runs: 2 to 4 s each on 4 vCPUs, summing to 49 s.", "Its runs, timed or not, include those on the perfect crystal, and the semilocal search for the defect's structures."]}}